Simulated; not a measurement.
{"formula": "CeMgInCl6", "space_group": "P-31c", "property": "band gap", "method": {"name": "HSE06, without phonons or spin–orbit coupling", "program": "dft", "known_error": "We have no test on such magnets, and in our tests on 44 magnetic insulators of 3d metals HSE06 missed the measured gap by 0.7 eV on average."}, "notes": ["The least direct gap is taken within one spin.", "HSE06 with spin–orbit coupling isn't set up here for magnets.", "Spin–orbit coupling, which is left out, splits a partly filled f shell, and may change this gap markedly.", "The remaining notes are on the crystal's structure and ground state.", "r²SCAN+U can choose the wrong magnetic order, or give one to a crystal that really has none."], "caution": "The crystal's structure or ground state is in some doubt; see the notes after the results.", "structure": {"cell": {"a": 6.934, "c": 13.526}, "sites": [["Ce", "2c", "1/3", "2/3", 0.25], ["Mg", "2d", "2/3", "1/3", 0.25], ["In", "2b", 0, 0, 0], ["Cl", "12i", 0.0274, 0.3829, 0.641]], "relaxed_in": "r²SCAN+U (U = 1 eV on Ce)", "starting_structure": "a calculated one from the Alexandria database"}, "values": {"band_gap_eV": 4.37, "gap_type": "indirect", "valence_top_at": "Γ", "conduction_bottom_at": "M", "least_direct_gap_eV": 4.42, "least_direct_gap_at": "Γ", "band_gap_with_spin_orbit_eV": null, "sizes_of_the_largest_moments_within_atomic_spheres_μB": {"Ce": 0.98}}, "ground_state": {"method": "r²SCAN+U", "program": "dft", "energy_above_hull_meV_per_atom": 49, "band_gap_eV": 2.15, "magnetic_order": "ferromagnetic", "kind_of_order_is_decided_in_this_method": false}, "notes_on_the_results": {"notes": ["Both edges belong to the majority spin.", "The remaining notes are on the crystal's structure and ground state.", "The magnetic order is undecided, since the lowest states are too close to rank with confidence."]}, "run_times": {"this_property": ["HSE06 single point with band energies (18 atoms, 18 k-points, bands at 2 k-points, spin-polarised): 2.0 min on 16 vCPUs (AMD EPYC)."]}}